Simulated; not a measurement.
{"material": "amorphous Al₆₀Hf₂₀Si₂₀ oxide", "family": "amorphous high-κ oxides", "design": {"base": "Al", "second": "Si", "second_percent": 20, "third": "Hf", "third_percent": 20, "fourth": null, "fourth_percent": 0, "nitrogen": 0}, "nominal_atomic_percent": {"Al": 22.22, "Hf": 7.41, "O": 62.96, "Si": 7.41}, "method": "One cell of this glass, which learned potentials quenched from the melt and DFT then relaxed. One cell's values scatter about the glass's. Springs kept the hot anions from pairing. So fast a quench leaves more disorder than a real glass has, and the composition may really crystallise or unmix. VASP then calculated the cells in r²SCAN+rVV10 at one k-point, without spin. A cell counts as relaxed if no force is over 0.15 eV/Å. A learned potential proposes how the ions follow a strain or a field, and directions in which it slides are pinned. That can leave one cell's modulus a fifth too high. The moduli are Voigt's averages, an upper bound. Neighbours are counted within 1.32 times the cation's usual distance to its three nearest anions, and their means are over the cations. The mean bond length averages each kind of bond's median. The formation energy is from the elements' crystals and molecules, whose runs had their own cutoff and k-meshes, with no correction. The electrons' responses are plain r²SCAN's. The spectrum is of independent electrons on a finer mesh, with the empty bands raised by HSE06's shift. Tauc's line is fitted where α is 30,000 to 200,000 per cm, and no gap is given where it ends well below the cells' lowest transitions. The index is at 633 nm, from ε∞ in a finite field, with that spectrum's dispersion.", "check_against_measurements": {"summary": "Against measurements on dense films and bulk glasses of oxides and oxynitrides, this method's mean error, and its root-mean-square error in a change, were: density 1% low and 5% (45 cases); Young's modulus 18% low and 21% (29 cases); index 1% high and 3% (34 cases); dielectric constant κ 3% low and 37% (76 cases); Tauc gap 13% low and 23% (31 cases, and 1 with no value). Over amorphous materials of all sorts, they were 1% high and 2% for 50 bond lengths, and 1% high and 13% for 53 coordination numbers. No formation energy or thermal conductivity was compared.", "properties": {"density": {"bar": "met", "least_change_taken_as_resolved": "12%"}, "Young's modulus": {"bar": "missed, with an error in a change of 21% (23% among films), against a bar of 11% and 64% for predicting no change", "least_change_taken_as_resolved": "26%"}, "refractive index": {"bar": "missed, with an error in a change of 4.1% among films, against a bar of 3.5% and 19% for predicting no change", "least_change_taken_as_resolved": "7%"}, "dielectric constant κ": {"bar": "missed, with an error in a change of 37% (45% among films), against a bar of 15% and 90% for predicting no change", "least_change_taken_as_resolved": "57%"}, "Tauc gap": {"bar": "missed, with an error in a change of 23%, against a bar of 9% and 39% for predicting no change", "least_change_taken_as_resolved": "26%"}, "mean bond length": {"bar": "missed, with an error in a change of 2.7% among films, against a bar of 2% and 22% for predicting no change", "least_change_taken_as_resolved": "4%"}, "mean coordination number": {"bar": "missed, with an error in a change of 13% (15% among films), against a bar of 10% and 69% for predicting no change", "least_change_taken_as_resolved": "17%"}}}, "atoms_in_the_cell": {"Al": 22, "Hf": 8, "O": 63, "Si": 7}, "density_g_per_cm3": 4.364, "youngs_modulus_gpa": 118.602, "mean_coordination": 4.865, "mean_bond_length_angstrom": 1.863, "formation_energy_ev_per_atom": -3.243, "static_dielectric_constant": 7.704, "refractive_index": 1.708, "tauc_gap_ev": 6.056, "bulk_modulus_gpa": 95.833, "shear_modulus_gpa": 45.837, "electronic_dielectric_constant": 2.866, "hse06_gap_between_levels_at_gamma_ev": 5.631, "failures": [], "structure_from_the_learned_potential": {"cubic_cell_side_angstrom": 10.708, "positions_angstrom": {"Al": [[4.364, 0.328, 5.397], [10.301, 8.596, 1.165], [3.41, 0.369, 8.055], [4.343, 1.132, 0.554], [1.388, 6.037, 1.751], [1.786, 10.437, 0.13], [0.498, 9.619, 8.666], [2.267, 7.941, 3.334], [10.2, 1.844, 5.475], [6.063, 5.094, 2.326], [7.59, 8.93, 5.031], [7.068, 7.179, 0.703], [6.465, 0.469, 3.827], [4.041, 7.007, 0.777], [7.654, 2.951, 4.342], [7.581, 9.536, 1.633], [6.126, 9.976, 7.24], [5.827, 1.63, 8.548], [7.799, 3.314, 8.926], [2.316, 8.653, 6.099], [6.479, 6.865, 6.457], [4.666, 9.64, 2.006]], "Hf": [[0.325, 4.396, 4.155], [1.598, 2.924, 1.674], [0.784, 6.527, 7.5], [9.906, 1.093, 2.274], [4.356, 2.955, 3.407], [3.315, 5.643, 4.878], [7.351, 2.034, 1.119], [5.045, 4.77, 7.595]], "O": [[3.376, 10.387, 0.913], [7.507, 6.212, 2.265], [6.743, 2.33, 9.99], [4.971, 0.846, 7.125], [7.492, 7.148, 9.718], [3.262, 7.695, 4.873], [0.458, 4.642, 1.968], [6.066, 8.71, 1.176], [1.46, 5.6, 9.057], [3.416, 1.822, 5.003], [7.01, 8.505, 6.752], [3.915, 4.579, 9.196], [1.986, 6.19, 3.385], [0.45, 9.261, 10.484], [5.281, 6.772, 8.11], [6.279, 10.354, 5.457], [7.336, 7.11, 4.771], [0.803, 8.583, 7.242], [0.964, 1.012, 1.099], [7.311, 5.639, 7.414], [3.576, 2.31, 1.658], [6.055, 3.364, 1.998], [6.313, 3.224, 7.804], [0.975, 2.835, 5.747], [8.405, 0.226, 1.033], [1.851, 3.423, 10.485], [7.959, 1.51, 3.293], [2.569, 1.864, 7.568], [4.404, 1.17, 9.527], [8.355, 4.754, 9.604], [9.3, 3.285, 4.947], [10.583, 0.515, 4.372], [1.241, 5.585, 5.779], [8.617, 8.194, 1.104], [2.041, 10.447, 9.067], [7.316, 9.65, 3.362], [1.243, 8.94, 4.448], [7.173, 0.37, 8.204], [0.947, 7.696, 1.803], [5.529, 6.107, 0.922], [3.445, 4.042, 6.321], [9.724, 10.387, 8.454], [9.645, 5.865, 3.979], [10.234, 9.691, 2.57], [9.638, 6.583, 8.1], [9.334, 8.942, 5.054], [8.935, 0.971, 6.291], [5.135, 5.847, 5.844], [9.167, 2.648, 1.222], [3.655, 8.104, 2.179], [5.98, 2.181, 4.491], [3.671, 7.782, 10.0], [5.771, 0.596, 1.492], [2.901, 7.439, 7.431], [9.046, 2.249, 8.491], [4.704, 9.337, 8.175], [4.631, 4.983, 3.397], [7.225, 4.617, 4.018], [2.448, 3.775, 3.628], [4.656, 10.571, 3.609], [0.26, 2.556, 3.163], [2.747, 5.696, 0.658], [3.09, 10.179, 6.313]], "Si": [[8.073, 6.003, 3.808], [4.126, 7.84, 8.476], [2.504, 4.764, 9.938], [8.212, 6.109, 8.742], [10.477, 9.617, 4.215], [8.769, 0.796, 7.881], [2.547, 2.615, 6.192]]}}, "structure_relaxed_by_dft": {"cubic_cell_side_angstrom": 10.707, "positions_angstrom": {"Al": [[4.369, 0.343, 5.397], [10.297, 8.588, 1.169], [3.417, 0.362, 8.054], [4.349, 1.133, 0.551], [1.384, 6.033, 1.756], [1.789, 10.434, 0.13], [0.502, 9.611, 8.667], [2.268, 7.938, 3.333], [10.206, 1.853, 5.45], [6.051, 5.092, 2.328], [7.574, 8.932, 5.029], [7.061, 7.179, 0.702], [6.462, 0.472, 3.818], [4.036, 7.013, 0.776], [7.645, 2.951, 4.36], [7.578, 9.533, 1.627], [6.126, 9.983, 7.237], [5.835, 1.631, 8.547], [7.809, 3.319, 8.933], [2.318, 8.659, 6.092], [6.48, 6.866, 6.467], [4.665, 9.644, 2.008]], "Hf": [[0.311, 4.4, 4.153], [1.585, 2.92, 1.685], [0.794, 6.528, 7.485], [9.911, 1.08, 2.273], [4.344, 2.945, 3.396], [3.324, 5.646, 4.884], [7.359, 2.038, 1.13], [5.049, 4.769, 7.598]], "O": [[3.383, 10.384, 0.904], [7.498, 6.216, 2.264], [6.76, 2.32, 9.991], [4.981, 0.848, 7.123], [7.482, 7.158, 9.714], [3.264, 7.696, 4.873], [0.452, 4.641, 1.985], [6.061, 8.709, 1.178], [1.478, 5.603, 9.043], [3.42, 1.837, 5.007], [7.001, 8.51, 6.75], [3.929, 4.576, 9.205], [2.013, 6.184, 3.376], [0.447, 9.257, 10.484], [5.286, 6.773, 8.1], [6.275, 10.358, 5.449], [7.321, 7.11, 4.771], [0.808, 8.587, 7.232], [0.966, 0.995, 1.113], [7.327, 5.641, 7.41], [3.566, 2.291, 1.656], [6.039, 3.362, 1.994], [6.32, 3.224, 7.806], [0.979, 2.837, 5.743], [8.405, 0.226, 1.04], [1.854, 3.424, 10.496], [7.963, 1.515, 3.304], [2.571, 1.858, 7.574], [4.413, 1.168, 9.524], [8.345, 4.763, 9.622], [9.294, 3.3, 4.952], [10.594, 0.502, 4.378], [1.241, 5.58, 5.772], [8.611, 8.188, 1.105], [2.049, 10.434, 9.066], [7.314, 9.65, 3.358], [1.237, 8.926, 4.451], [7.182, 0.374, 8.196], [0.942, 7.694, 1.816], [5.523, 6.108, 0.923], [3.442, 4.047, 6.327], [9.735, 10.391, 8.449], [9.64, 5.879, 3.977], [10.216, 9.676, 2.578], [9.653, 6.583, 8.12], [9.321, 8.934, 5.06], [8.94, 0.987, 6.282], [5.135, 5.852, 5.846], [9.182, 2.645, 1.214], [3.653, 8.11, 2.176], [5.974, 2.179, 4.491], [3.673, 7.781, 9.995], [5.774, 0.596, 1.5], [2.902, 7.439, 7.425], [9.058, 2.259, 8.49], [4.702, 9.344, 8.169], [4.626, 4.977, 3.403], [7.222, 4.612, 4.003], [2.443, 3.758, 3.601], [4.649, 10.584, 3.609], [0.24, 2.548, 3.18], [2.744, 5.705, 0.657], [3.093, 10.186, 6.31]], "Si": [[8.065, 6.006, 3.806], [4.129, 7.842, 8.469], [2.51, 4.765, 9.942], [8.218, 6.116, 8.749], [10.47, 9.605, 4.221], [8.78, 0.805, 7.876], [2.546, 2.62, 6.201]]}}, "run_times": ["melt and quench on the learned potential PET-MAD-S 1.6 (with VASP's single points, to correct its pressure), 6 runs (97 to 100 atoms): 2,872 to 7,559 s each on 4 vCPUs (AMD EPYC, Intel Xeon).", "r²SCAN+rVV10 relaxation in VASP, 6 runs (97 to 100 atoms): 228 to 425 s each on 16 vCPUs (AMD EPYC, Intel Xeon).", "r²SCAN response to a field in VASP, 4 runs (97 to 100 atoms): 950 to 1,781 s each on 16 vCPUs (AMD EPYC).", "r²SCAN+rVV10 force constants in VASP, 4 runs (97 to 100 atoms): 400 to 980 s each on 16 vCPUs (AMD EPYC).", "r²SCAN+rVV10 elastic constants in VASP, 6 runs (97 to 100 atoms): 679 to 966 s each on 16 vCPUs (AMD EPYC, Intel Xeon).", "HSE06 levels in VASP, 4 runs (97 to 100 atoms): 111 to 189 s each on 16 vCPUs (AMD EPYC, Intel Xeon).", "r²SCAN optical spectrum in VASP, 4 runs (97 to 100 atoms): 447 to 600 s each on 16 vCPUs (AMD EPYC, Intel Xeon)."]}